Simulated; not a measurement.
{"formula": "Na6MnO4", "space_group": "P6_3mc", "property": "band gap and magnetic moments under pressure", "method": {"name": "r²SCAN+U (U = 1.7 eV on Mn), from cells of slightly less and more volume with the shape and atoms relaxed, at 0 K", "program": "dft", "known_error": "In our tests of r²SCAN on nine mostly stiff crystals without moments, the gap's dE/d ln V was on average 1.0 eV from the measured one and its dE/dP 7 meV per GPa, though a soft crystal's error per GPa can be many times that, and those tests say nothing of a magnet's slopes."}, "notes": ["The remaining notes are on the crystal's structure and ground state.", "In our tests on oxides of divalent Mn or Ni, the gap in r²SCAN with a U was mostly too narrow, by up to 1.8 eV.", "r²SCAN+U can choose the wrong magnetic order, or give one to a crystal that really has none."], "caution": "The crystal's structure or ground state is in some doubt; see the notes after the results.", "structure": {"cell": {"a": 7.636, "c": 5.867}, "sites": [["Na", "6c", 0.1401, 0.8599, 0], ["Na", "6c", 0.4616, 0.5384, 0.3316], ["Mn", "2b", "1/3", "2/3", 0.7262], ["O", "2b", "1/3", "2/3", 0.0697], ["O", "6c", 0.1869, 0.8131, 0.6088]], "relaxed_in": "r²SCAN+U (U = 1.7 eV on Mn)", "starting_structure": "a calculated one from the Materials Project"}, "values": {"gap_slope_with_pressure_meV_per_GPa": 38.7, "gap_slope_with_log_volume_eV": -2.25, "least_direct_gap_slope_with_log_volume_eV": -2.46, "log_moment_slope_with_log_volume": 0.01, "hydrostatic_bulk_modulus_GPa": 58.2}, "ground_state": {"method": "r²SCAN+U", "program": "dft", "energy_above_hull_meV_per_atom": 14, "band_gap_eV": 1.13, "magnetic_order": "ferromagnetic", "kind_of_order_is_decided_in_this_method": false}, "notes_on_the_results": {"notes": ["With 2% less and more volume (steps of 0.02 in ln V), and the shape and atoms relaxed, in the same magnetic order, the pressure changes by +1.22 and −1.11 GPa, which is a bulk modulus of 58.2 GPa. Each 1% of volume changes a by 0.33% and c by 0.34%.", "The r²SCAN+U gap changes by +43 meV when squeezed and by −47 meV when stretched, so dE/d ln V is −2.25 eV and dE/dP is 38.7 meV per GPa.", "The least direct gap changes by +49 meV when squeezed and by −49 meV when stretched, so its dE/d ln V is −2.46 eV and its dE/dP is 42.3 meV per GPa.", "The integral of the spin density's size, which is 0.46 μB per atom, changes by −0.02% when squeezed and by +0.02% when stretched, so d ln m/d ln V is 0.01. The net moment doesn't change.", "The remaining notes are on the crystal's structure and ground state.", "The magnetic order is undecided, since the lowest states are too close to rank with confidence.", "The gap depends on the order: in r²SCAN+U and on the same k-points, another state, with opposed spins and no net moment, has a gap that is 0.14 eV wider."]}, "run_times": {"this_property": ["r²SCAN+U relaxation in a fixed cell, 5 runs (22 atoms, 175 k-points, spin-polarised): from 19 s (1 step) to 49 s (4 steps) on 16 vCPUs (AMD EPYC), summing to 2.5 min.", "r²SCAN+U single point with band energies, 3 runs (22 atoms, 175 k-points, spin-polarised): from 20 s (bands at 30 k-points) to 21 s (bands at 29 k-points) on 16 vCPUs (AMD EPYC), summing to 62 s.", "Together these used 57 vCPU-minutes."]}}